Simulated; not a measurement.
{"formula": "Mg3CdS4", "space_group": "P-43m", "property": "surface energy and band edges", "of": {"face": "(3 3 1)", "terminations": ["half a plane of S, with 2 Mg (out of Mg3Cd) at 0.32 Å and 4 S at 1.30 Å beneath it as cut", "MgCd (out of Mg3Cd), with half a plane of S at 0.34 Å and Mg3Cd at 1.31 Å beneath it as cut"]}, "method": {"name": "r²SCAN on a slab", "program": "dft"}, "notes": ["The cut isn't flat, but goes round some atoms.", "The cut breaks 6.3 Mg–S (2.45 Å) and 2.1 Cd–S (2.54 Å) bonds per nm², for the two new faces together.", "The slab's two sides differ, so its energy and stress are their means, and any pair of numbers is in the order of the terminations.", "The slab is bare and stoichiometric. A learned potential (PET-OMat) chose its cut.", "The remaining notes are on the crystal's structure and ground state.", "The gap in r²SCAN is typically 20 to 30% too narrow, by our tests."], "caution": "Some of these results are doubtful; see the notes after them.", "structure": {"cell": {"a": 5.714}, "sites": [["Mg", "3c", 0, 0.5, 0.5], ["Cd", "1a", 0, 0, 0], ["S", "4e", 0.2567, 0.2567, 0.2567]], "relaxed_in": "r²SCAN", "starting_structure": "a calculated one, made by putting other elements into a structure from the Materials Project or the Crystallography Open Database and relaxing it with the learned potential PET-OMat", "slab": {"atoms": 96, "thickness_A": 15.7, "surface_cell": {"a": 8.08, "b": 18.07, "gamma": 77.1}}}, "values": {"mean_surface_energy_J_per_m2": null, "ionisation_energy_eV": null, "electron_affinity_eV": null}, "ground_state": {"method": "r²SCAN", "program": "dft", "energy_above_hull_meV_per_atom": 24, "magnetic_order": "none"}, "notes_on_the_results": {"notes": ["As cut, the slab has an electric field inside, from a polar cut or from charge that passes between its sides, and it wasn't relaxed. Another termination of this face needn't have one. Such a field tilts a slab's levels, and makes its energy depend on its thickness. So its figures are unreliable, and none is given as a value."], "on_the_method": {"known_error": "None applies, since it gives no value."}}, "run_times": {"this_property": ["The learned potential PET-OMat, first guess at the structure, which DFT may not use (8 atoms): 9 s on 4 vCPUs (AMD EPYC).", "The learned potential PET-OMat, screening and relaxations of candidate slabs, 4 runs (at most 128 atoms): from 47 s (1 face) to 4.8 min (9 faces) on 16 vCPUs, summing to 7.5 min.", "r²SCAN single point, 16 runs: from 15 s (40 atoms, 4 k-points, cell with vacuum) to 3.4 min (96 atoms, 21 k-points, cell with vacuum) on 16 vCPUs (AMD EPYC), summing to 18 min.", "r²SCAN single point, 7 runs: from 5 s (8 atoms, 72 k-points) to 72 s (8 atoms, 1,176 k-points) on 4 vCPUs, summing to 2.6 min.", "r²SCAN relaxation in a fixed cell (24 atoms, 6 k-points, cell with vacuum, 5 steps): 39 s on 4 vCPUs (Intel Xeon 6975P-C).", "r²SCAN relaxation in a fixed cell, 5 runs (cell with vacuum): from 19 s (40 atoms, 6 k-points, 4 steps) to 2.0 min (80 atoms, 4 k-points, 10 steps) on 16 vCPUs (AMD EPYC), summing to 5.9 min.", "r²SCAN single point with band energies, 3 runs (cell with vacuum): from 48 s (40 atoms, 12 k-points, bands at 22 k-points) to 3.7 min (112 atoms, 4 k-points, bands at 12 k-points) on 16 vCPUs (AMD EPYC), summing to 6.0 min.", "r²SCAN single point with band energies, 2 runs (8 atoms, bands at 1 k-point): 5 s (32 k-points) and 6 s (54 k-points) on 4 vCPUs (AMD EPYC).", "HSE06 single point with band energies (8 atoms, 32 k-points, bands at 1 k-point): 7 s on 16 vCPUs (AMD EPYC).", "HSE06 single point, 3 runs (cell with vacuum): from 45 s (24 atoms, 6 k-points) to 2.0 min (80 atoms, 2 k-points) on 16 vCPUs (AMD EPYC), summing to 4.0 min.", "Together these used 11 vCPU-hours.", "These runs were for 6 cuts of its faces together."]}}